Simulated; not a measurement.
{"formula": "La4IrPd2", "space_group": "C2/m", "property": "plasma frequency and Fermi velocity", "method": {"name": "r²SCAN", "program": "The DFT code and BoltzTraP2 26.3.1", "known_error": "In our tests on 28 metals, its plasma frequencies missed the measured ones by 13% in the median and were mostly too high, most of all in the magnets Fe and FeSn, at 1.7 and 2.6 times the measured."}, "notes": ["BoltzTraP2 interpolated the bands from 914 irreducible k-points. The sums over the Fermi surface are at 300 K, without spin–orbit coupling. The plasma frequency is Drude's, unscreened. All electrons are taken to have one mean free path λ, which isn't calculated. Correlations that make electrons heavier are left out."], "values": {"plasma_frequency_eV": 3.01, "rms_fermi_velocity_1e5_m_per_s": 3.65, "resistivity_times_mean_free_path_1e-16_ohm_m2": 21.1, "lowest_plasma_frequency_eV": 2.53, "highest_plasma_frequency_eV": 3.56, "resistivity_times_mean_free_path_along_best_axis_1e-16_ohm_m2": 15.7, "resistivity_times_mean_free_path_along_worst_axis_1e-16_ohm_m2": 29.0}, "structure": {"cell": {"a": 14.804, "b": 4.494, "c": 6.284, "beta": 105.85}, "sites": [["La", "4i", 0.1524, 0, 0.8008], ["La", "4i", 0.4098, 0, 0.7263], ["Ir", "2a", 0, 0, 0], ["Pd", "4i", 0.2334, 0, 0.3219]], "relaxed_in": "r²SCAN", "starting_structure": "a calculated one from the Alexandria database"}, "ground_state": {"method": "r²SCAN", "program": "dft", "energy_above_hull_meV_per_atom": 57, "magnetic_order": "none"}, "notes_on_the_results": {"notes": ["The plasma frequency is 3.56 eV along b, 2.85 at 2° from the normal to the bc plane and 2.53 at 2° from c, with a root mean square of 3.01. On their own k-mesh, these sums have 0.75 states per eV and atom at the Fermi level.", "The resistivity times λ is 15.7 × 10⁻¹⁶ Ω m² along b, 23.0 at 5° from the normal to the bc plane and 29.0 at 5° from c, with a harmonic mean of 21.1."]}, "run_times": {"this_property": ["r²SCAN single point with band energies, 5 runs (7 atoms, 243 k-points): from 12 s (bands at 109 k-points) to 27 s (bands at 914 k-points) on 16 vCPUs (AMD EPYC), summing to 91 s.", "BoltzTraP2, band interpolation and Boltzmann transport, 3 runs (7 atoms, 5 bands): from 2 s (109 irreducible k-points) to 4 s (914 irreducible k-points) on 4 vCPUs (AMD EPYC), summing to 8 s.", "Together these used 25 vCPU-minutes."]}}